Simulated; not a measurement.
{"molecule": "SeO(OH)", "what": "The cross section and rate for the ionisation of hydroxooxoselenium by electrons, with its polarisability, in the gas", "formula": "HO2Se", "ligands": {"OH": "hydroxo"}, "about": "Each species is calculated as one molecule in vacuum, in its lowest form found. Molecules are chosen to fill series, and some have never been made.", "series": ["The ions of MO(OH), in the gas", "The ions of Se(O)X, in the gas", "The ions of SeOₙ(OH), in the gas", "The ions of SeO(OH)ₙ, in the gas"], "method": {"structure": "The lowest form found of the neutral, a doublet, from starts that the learned potential OrbMol-v2 proposed. It was relaxed in ωB97X-D3(BJ), in PySCF.", "cross_section": "The binary-encounter-Bethe (BEB) model of Kim and Rudd (Phys. Rev. A 50, 3954), a formula with no fitted constant, on the binding and kinetic energies of Hartree–Fock orbitals from PySCF 2.15.1. Those are in def2-TZVP. The level with the largest share (92%) of the orbital that ωB97X-D3(BJ)'s ion lacks is moved to ωB97M-V's vertical ionisation energy, as is any that lies above that, and the others keep Hartree–Fock's energies, which are often too deep. The rates depend strongly on those levels, so they're rougher than the peak. It's the total over all the ions that a collision gives, but leaves out excitation followed by autoionisation. Orbitals of like energies are listed together. Atoms beyond Ne have that basis uncontracted, and SBKJC core potentials, after Huo and Kim (Chem. Phys. Lett. 319, 576). Ionisation from those cores is left out.", "on_G₀W₀'s_levels": "The same sum, on ωB97X-D3(BJ)'s orbitals in that basis, with their binding energies from PySCF's G₀W₀ (density-fitted, by analytic continuation), and with no level moved. Each estimates a band of the photoelectron spectrum, without spin–orbit coupling, though beyond about 20 eV a real band often breaks up into satellites. Levels that DFT puts deeper than 40 eV only keep DFT's energies, and are marked so. A level's make-up is Löwdin's, in the free atoms' orbitals. Each spin has levels of its own, which only roughly stand for the ion's multiplets.", "dipole_and_polarisability": "ωB97M-V without its VV10 term, in PySCF, with all electrons in x2c-TZVPPall and diffuse functions. The polarisability is the electronic part alone, from the dipole in small static fields."}, "checks_against_measurements": ["On 13 measured peak cross sections of main-group molecules (etchants, CO2 and halides of Si, Ga, Ge and Sn), BEB on Hartree–Fock's levels is off by a mean of 1.54 Å² (20.6%), and it misses the limits that were set beforehand (20% in values, 50% in their differences, and 85% of those with the right sign). Its mean signed error is -9.8%, and its largest is 3.71 Å². Its differences between related molecules are 38% off, and 10 of the 11 that are clearly not zero have the right sign. On those 13, BEB on G₀W₀'s levels is off by 22.7%, and misses the limits too. On 7 more (alcohols, oxides of nitrogen and C2H2), which are too few to judge, the two are off by 12.5% and 20.6%, or 16.1% and 19.5% with a rough value for SiMe4.", "The rates, and the cross sections away from the peak, aren't checked.", "On 240 measured photoelectron bands up to 20 eV, of 50 small closed-shell molecules with no metal (matched in order), G₀W₀ is off by a mean of 0.24 eV (1.6%) and at most 1.0 eV, which passes the limit of 3% that was set beforehand. On 58 measured first bands of closed shells, many with heavy atoms, G₀W₀ is off by a mean of 0.15 eV (1.3%) and at most 0.5 eV, which passes the limit of 3% that was set beforehand. Radicals' aren't checked.", "On 16 measured polarisabilities (of hydrides, halides, three metallocenes and OsO4), ωB97M-V is off by a mean of 0.31 Å³ (3.6%), which passes the limit of 6% that was set beforehand, as do its trends. It had no case like this one, so this counts as unchecked."], "vertical_ionisation_energy_eV": {"ωB97M-V": 9.26, "PBE0-D3(BJ)": 9.31, "r²SCAN-D4": 9.16, "B2GP-PLYP-D3(BJ)": 9.05, "CCSD(T)": 9.03}, "Hartree–Fock_orbitals_[binding_eV,kinetic_eV,electrons]": [[10.3, 35.4, 1, "moved to the ionisation energy"], [11.5, 39.7, 1], [12.8, 54.4, 1], [13.5, 57.5, 1], [14.5, 49.5, 1], [15.3, 51.8, 2], [15.6, 62.0, 1], [16.8, 48.6, 2], [17.5, 49.3, 1], [18.9, 52.7, 2], [23.6, 37.0, 1], [25.1, 34.3, 1], [35.2, 67.7, 1], [36.7, 75.4, 1], [38.1, 63.5, 2], [560.5, 794.6, 4]], "BEB_cross_section_Å²": {"10 eV": 0.0549, "12 eV": 0.23, "15 eV": 0.666, "20 eV": 1.82, "30 eV": 3.79, "50 eV": 5.64, "70 eV": 6.22, "100 eV": 6.27, "200 eV": 5.23, "500 eV": 3.2, "1000 eV": 1.97}, "its_peak": {"eV": 86, "Å²": 6.31}, "BEB_rate_coefficient_for_Maxwellian_electrons_m³_per_s": {"kT = 2 eV": {"value": 1.3e-16, "with_the_methods'_highest_and_lowest_ionisation_energies": [1.3e-16, 1.4e-16]}, "kT = 3 eV": {"value": 1e-15, "with_the_methods'_highest_and_lowest_ionisation_energies": [1e-15, 1.1e-15]}, "kT = 5 eV": {"value": 6.8e-15, "with_the_methods'_highest_and_lowest_ionisation_energies": [6.8e-15, 7e-15]}, "kT = 10 eV": {"value": 3.8e-14, "with_the_methods'_highest_and_lowest_ionisation_energies": [3.8e-14, 3.9e-14]}}, "on_G₀W₀'s_levels": {"G₀W₀_levels_[binding_eV,kinetic_eV,electrons,make-up]": [[9.2, 42.6, 1, "58% Se 4p, 40% O 2p"], [11.4, 60.7, 1, "90% O 2p"], [11.7, 54.7, 1, "87% O 2p"], [11.8, 62.2, 1, "92% O 2p"], [12.9, 63.1, 1, "99% O 2p"], [13.5, 51.4, 1, "61% O 2p, 22% Se 4p"], [13.9, 42.9, 1, "68% O 2p, 31% Se 4p"], [13.9, 52.9, 1, "63% O 2p, 20% Se 4p"], [14.9, 40.1, 1, "59% O 2p, 40% Se 4p"], [15.2, 46.9, 2, "67% O 2p, 24% Se 4p"], [17.4, 53.3, 2, "64% O 2p"], [21.5, 38.7, 1, "45% Se 4s, 27% O 2p"], [22.2, 38.0, 1, "49% Se 4s, 24% O 2p"], [30.1, 69.7, 1, "72% O 2s"], [30.8, 72.6, 1, "75% O 2s"], [32.6, 60.4, 2, "64% O 2s"], [523.7, 793.9, 4, "100% O 1s", "DFT's"]], "BEB_cross_section_Å²": {"10 eV": 0.0524, "12 eV": 0.225, "15 eV": 0.835, "20 eV": 2.31, "30 eV": 4.51, "50 eV": 6.55, "70 eV": 7.14, "100 eV": 7.15, "200 eV": 5.92, "500 eV": 3.59, "1000 eV": 2.2}, "its_peak": {"eV": 84, "Å²": 7.22}, "BEB_rate_coefficient_for_Maxwellian_electrons_m³_per_s": {"kT = 2 eV": 1.5e-16, "kT = 3 eV": 1.2e-15, "kT = 5 eV": 8.3e-15, "kT = 10 eV": 4.5e-14}, "agreement": "Its first level, at 9.21 eV, is 1% below ωB97M-V's vertical ionisation energy. Its peak is 14% above that on Hartree–Fock's levels, and its rate at kT = 3 eV is 21% above theirs."}, "in_ωB97M-V": {"dipole_moment_D": 1.43, "mean_polarisability_Å³": 5.25}, "atoms_in_ωB97X-D3(BJ)_Å": "Se 0.000 0.000 0.000; O 0.754 -0.432 1.368; O -1.300 1.090 0.533; H -1.209 1.184 1.493", "run_times": ["ωB97X-D3(BJ) relaxations of a neutral species, with its vibrations, and its single points in four functionals and with spin–orbit coupling, and its ions at that structure, its Hartree–Fock orbitals and its dipole in small fields, in PySCF (4 atoms): 138 s on 4 vCPUs (AMD EPYC).", "ωB97X-D3(BJ) single points of a neutral and its cation, with the neutral's Hartree–Fock orbitals and G0W0 levels, in PySCF (4 atoms): 32 s on 4 vCPUs (AMD EPYC)."]}